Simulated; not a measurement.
{"material": "amorphous As₅₀Sb₁₄Se₃₆", "nominal_atomic_percent": {"As": 50.0, "Sb": 14.0, "Se": 36.0}, "how_its_cells_were_made": "A learned potential (a NEP) cooled 6 melts of about 100 atoms (starting temperature 1200 K) at 0.7 K/ps, under 0.3 GPa, and another, PET-MAD, annealed them. VASP, in r²SCAN+rVV10 without spin, then relaxed each glass's atoms and volume at 0 K. The melts were cooled under a load, which was chosen to bring six trial glasses near their measured densities. So fast a quench leaves more disorder than a real glass has, and the composition may really crystallise or unmix.", "cell": "Number 5 of 6. One cell's values scatter about the glass's.", "atoms_in_the_cell": {"As": 50, "Sb": 14, "Se": 36}, "structure": {"method": "A learned potential's quench, last relaxed in r²SCAN+rVV10 by our DFT code.", "cubic_cell_side_angstrom": 14.18, "positions_angstrom": {"As": [[10.76, 3.32, 2.76], [4.06, 3.56, 10.56], [1.24, 2.49, 5.57], [7.93, 2.77, 7.67], [11.92, 12.35, 7.94], [10.42, 5.93, 0.57], [9.53, 8.47, 12.35], [12.93, 6.74, 3.13], [5.17, 8.51, 9.34], [6.53, 7.56, 6.22], [0.97, 5.09, 10.06], [9.22, 0.85, 6.75], [12.78, 10.43, 11.29], [6.21, 9.57, 13.93], [8.73, 13.91, 8.88], [2.35, 3.53, 8.72], [9.98, 10.66, 13.4], [1.01, 1.4, 9.11], [5.37, 1.61, 9.87], [8.6, 7.55, 0.28], [7.1, 8.78, 11.7], [11.95, 13.81, 0.05], [13.12, 13.92, 6.36], [12.18, 8.46, 7.7], [13.64, 1.97, 7.23], [9.02, 4.0, 1.17], [9.99, 2.71, 13.4], [12.47, 10.64, 13.71], [10.57, 11.6, 11.18], [13.68, 12.7, 10.82], [8.28, 6.48, 7.63], [10.53, 5.0, 12.43], [13.59, 10.53, 7.64], [11.64, 13.8, 11.81], [5.62, 1.6, 7.51], [2.76, 1.66, 11.5], [13.81, 3.44, 11.31], [13.98, 8.89, 2.32], [13.69, 2.91, 3.86], [6.73, 9.6, 7.71], [13.78, 0.51, 3.24], [10.57, 2.82, 7.42], [8.26, 1.86, 10.06], [0.09, 7.19, 7.22], [4.79, 6.61, 7.74], [6.39, 13.51, 8.14], [6.55, 12.34, 5.91], [8.94, 0.36, 1.31], [1.76, 0.37, 4.31], [13.16, 5.45, 8.61]], "Sb": [[9.77, 4.77, 4.9], [5.33, 12.54, 11.33], [1.37, 12.78, 6.35], [2.96, 2.42, 2.08], [2.46, 9.48, 11.75], [11.03, 8.09, 4.51], [2.87, 6.52, 3.73], [4.75, 7.26, 0.06], [5.88, 12.68, 2.3], [3.53, 10.46, 4.26], [6.02, 4.42, 2.64], [11.74, 11.84, 4.19], [0.47, 13.92, 0.66], [6.31, 1.76, 13.14]], "Se": [[13.16, 8.41, 0.1], [7.43, 3.89, 5.19], [14.17, 6.01, 5.08], [6.73, 1.43, 1.53], [4.19, 3.36, 4.19], [12.54, 7.45, 9.88], [10.65, 9.94, 2.77], [9.98, 1.13, 3.36], [12.9, 5.2, 12.66], [8.46, 12.39, 2.26], [7.36, 13.6, 12.56], [2.14, 8.29, 1.9], [6.96, 6.02, 13.51], [13.65, 10.28, 5.22], [0.83, 3.96, 2.14], [5.94, 10.25, 3.36], [10.66, 2.58, 9.75], [5.77, 14.11, 4.48], [4.28, 4.03, 0.52], [8.97, 6.83, 3.54], [5.41, 6.92, 3.02], [8.77, 8.61, 8.66], [3.57, 7.2, 11.79], [4.38, 11.48, 6.56], [12.16, 2.08, 0.03], [3.16, 8.3, 5.66], [2.68, 0.03, 8.09], [1.29, 2.86, 12.98], [3.33, 10.11, 9.39], [4.29, 10.87, 13.29], [1.31, 11.99, 1.94], [4.0, 0.57, 13.29], [6.57, 5.53, 9.08], [10.29, 11.59, 6.34], [1.28, 12.98, 12.3], [7.29, 10.93, 10.6]]}}, "density": {"method": "The volume that VASP's r²SCAN+rVV10 gave after the learned potential's quench.", "known_error": "It was about 4% under the measured density in 32 chalcogenide glasses and films.", "g_per_cm3": 4.83}, "thermal_conductivity": {"method": "Calculated by the harmonic theory of Allen and Feldman, in r²SCAN+rVV10 without spin, by our plane-wave PAW DFT code. That relaxed the cell's atoms again at its volume, to 0.003 eV/Å, and found its force constants by perturbation theory, at 300 eV and Γ. They were interpolated to 4×4×4 wavevectors. The long-ranged forces of the Born charges are left out in this cell, where the filled and empty levels at that k-point, which may be a defect's, lie within 0.5 eV, and the levels there are smeared by 0.05 eV. A mode's diffusivity sums its couplings to the others by the heat flux, and we gave that sum's delta function a Gaussian's standard deviation of 0.39 meV, which is four spacings of the lower half of the modes. The modes have Bose–Einstein statistics, and the structure is frozen at every temperature. Anharmonicity, the long free paths of sound waves, any electrons' heat and a film's interfaces are left out.", "known_error": "It usually reads low, and it failed its check on changes. For about 35 chalcogenide glasses and films at room temperature, it gave a median of about 0.75 of the measured value, and 0.6 to 1.15 for eight in ten. Most bulk selenides read about 0.7, as did Ge₂Sb₂Te₅, the best-measured film, while one laboratory's films and two Te-rich glasses mostly read high. It followed the changes among bulk Ge–Ga–Se glasses, but among like tellurides it did worse than assuming none. Other temperatures are unchecked, and many such glasses soften or crystallise below 600 K.", "cautions": ["Some of these results are doubtful; see the notes after them."], "at_300_k_w_per_m_k": 0.152, "along_x_y_and_z_at_300_k_w_per_m_k": [0.127, 0.17, 0.16], "by_temperature_w_per_m_k": {"100 K": 0.139, "150 K": 0.147, "200 K": 0.15, "250 K": 0.152, "300 K": 0.152, "400 K": 0.153, "500 K": 0.154, "600 K": 0.154}, "notes_on_the_results": {"cautions": ["In this cell, some interpolated modes away from Γ are imaginary, and are left out."]}}, "run_times": ["r²SCAN+rVV10 relaxation, perturbation theory and Allen–Feldman sums in our DFT code (100 atoms): 889 s on 16 vCPUs (AMD EPYC)."]}